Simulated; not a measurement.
{"formula": "Pt4CuZn8", "space_group": "Pmm2", "property": "electric field gradients and quadrupole couplings", "method": {"name": "r²SCAN", "program": "dft", "known_error": "These runs use's own PAW data, which differ from the ground state's."}, "notes": ["The gradients are for atoms at rest. Vzz is the tensor's principal value of largest size. A coupling is the size of eQVzz/h, for the isotope's tabulated quadrupole moment Q (Stone, IAEA, INDC(NDS)-0833, 2021). A site's number counts its element's sites in the structure's order.", "Spin–orbit coupling is left out, which can move the gradients at and beside Pt. In our tests it moved some heavy elements' by next to nothing, and Bi's in Bi₂Se₃ by over half."], "caution": "Some of these results are doubtful; see the notes after them.", "values": {"sites": {"Pt1": {"Vzz_1e21_V_per_m2": -28.4, "asymmetry": 0.04, "Vzz_axis": "along a (towards a neighbouring Pt)"}, "Pt2": {"Vzz_1e21_V_per_m2": -16.5, "asymmetry": 0.75, "Vzz_axis": "along a (towards a neighbouring Pt)"}, "Pt3": {"Vzz_1e21_V_per_m2": -12.2, "asymmetry": 0.26, "Vzz_axis": "along a (towards a neighbouring Pt)"}, "Pt4": {"Vzz_1e21_V_per_m2": -21.2, "asymmetry": 0.44, "Vzz_axis": "along a (towards a neighbouring Pt)"}, "Cu": {"Vzz_1e21_V_per_m2": null}, "Zn1": {"Vzz_1e21_V_per_m2": 5.05, "asymmetry": 0.69, "isotope": "67Zn", "quadrupole_coupling_size_MHz": 14.9, "highest_NQR_line_MHz": 4.14}, "Zn2": {"Vzz_1e21_V_per_m2": 3.26, "asymmetry": 0.64, "isotope": "67Zn", "quadrupole_coupling_size_MHz": 9.6, "highest_NQR_line_MHz": 2.7}, "Zn3": {"Vzz_1e21_V_per_m2": -2.82, "asymmetry": 0.14, "isotope": "67Zn", "quadrupole_coupling_size_MHz": 8.33, "highest_NQR_line_MHz": 2.49}, "Zn4": {"Vzz_1e21_V_per_m2": -3.68, "asymmetry": 0.04, "isotope": "67Zn", "quadrupole_coupling_size_MHz": 10.8, "highest_NQR_line_MHz": 3.25}, "Zn5": {"Vzz_1e21_V_per_m2": -1.7, "asymmetry": 0.02, "isotope": "67Zn", "quadrupole_coupling_size_MHz": 5.01, "highest_NQR_line_MHz": 1.5}, "Zn6": {"Vzz_1e21_V_per_m2": 6.85, "asymmetry": 0.63, "isotope": "67Zn", "quadrupole_coupling_size_MHz": 20.2, "highest_NQR_line_MHz": 5.68}, "Zn7": {"Vzz_1e21_V_per_m2": -6.33, "asymmetry": 0.93, "isotope": "67Zn", "quadrupole_coupling_size_MHz": 18.7, "highest_NQR_line_MHz": 5.0}, "Zn8": {"Vzz_1e21_V_per_m2": 5.63, "asymmetry": 0.31, "isotope": "67Zn", "quadrupole_coupling_size_MHz": 16.6, "highest_NQR_line_MHz": 4.89}}}, "structure": {"cell": {"a": 2.776, "b": 4.277, "c": 15.751}, "sites": [["Pt", "1a", 0, 0, 0], ["Pt", "1b", 0, 0.5, 0.1909], ["Pt", "1c", 0.5, 0, 0.4339], ["Pt", "1d", 0.5, 0.5, 0.6454], ["Cu", "1a", 0, 0, 0.7293], ["Zn", "1a", 0, 0, 0.29], ["Zn", "1a", 0, 0, 0.5803], ["Zn", "1b", 0, 0.5, 0.4919], ["Zn", "1b", 0, 0.5, 0.7969], ["Zn", "1c", 0.5, 0, 0.1419], ["Zn", "1c", 0.5, 0, 0.8632], ["Zn", "1d", 0.5, 0.5, 0.0306], ["Zn", "1d", 0.5, 0.5, 0.3362]], "relaxed_in": "r²SCAN", "starting_structure": "a calculated one from the Alexandria database"}, "ground_state": {"method": "r²SCAN", "program": "dft", "energy_above_hull_meV_per_atom": 77, "magnetic_order": "none"}, "notes_on_the_results": {"notes": ["In 10²¹ V/m², Vzz comes out as −0.25 (asymmetry 0.72) at Cu. That isn't given as a value, since it changes much with the k-points.", "By Löwdin's projections in the DFT code, Pt1's d orbitals hold 9.34 electrons, and dxy + dx²−y² − (dxz + dyz)/2 − dz² is +0.13, with z along the axis of Vzz; Pt2's d orbitals hold 9.33 electrons, and dxy + dx²−y² − (dxz + dyz)/2 − dz² is +0.09, with z along the axis of Vzz; Pt4's d orbitals hold 9.31 electrons, and dxy + dx²−y² − (dxz + dyz)/2 − dz² is +0.12, with z along the axis of Vzz. These counts move charge from anions to cations, so they compare only between sites with like neighbours, and to about 0.03 electron. A positive imbalance makes Vzz more positive, but uneven p orbitals, which aren't counted, often outweigh it.", "The gradient at Pt1, Pt2, Pt3 and Pt4 is what is left of large parts that cancel.", "At Zn1, Zn2, Zn3, Zn4, Zn5, Zn6, Zn7 and Zn8, a coarser mesh of k-points may change the gradient by up to a quarter, or by 0.04 × 10²¹ V/m² where it is small.", "We haven't compared a gradient at Pt1, Pt2, Pt3 and Pt4 with measurement, so the known error doesn't cover it.", "Where the asymmetry is near 1, Vzz's sign and axis say little."]}, "run_times": {"this_property": ["r²SCAN single point with electric field gradients (13 atoms, 990 k-points): 3.5 min on 4 vCPUs (Intel Xeon).", "r²SCAN single point with electric field gradients on a coarser k-mesh as a check (13 atoms, 540 k-points): 2.0 min on 4 vCPUs (Intel Xeon).", "r²SCAN single point (13 atoms, 540 k-points): 47 s on 16 vCPUs (Intel Xeon).", "Together these used 35 vCPU-minutes."]}}